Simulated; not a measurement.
{"formula": "MoFeAs2", "space_group": "Pmc2_1", "property": "relaxed structure and formation energy", "method": {"name": "r²SCAN", "program": "dft", "known_error": "On magnetic metals in our tests, it missed measured formation enthalpies by 0.08 eV per atom and volumes by 2% on average. Its competing phases and elements may have used any of our builds. Put on one zero, their energies agreed within 0.13 meV per atom in nine of ten, but about one magnetic run in fifty ended in another state."}, "notes": ["A learned potential took the relaxation's first steps, and DFT finished it. No distortion of lower symmetry was looked for, except any that an order of spins or orbitals brings, so the crystal may be unstable against one.", "The hull is built from a list of measured and predicted phases of these elements, in the same method. Most of those were relaxed by a learned potential and then loosely by DFT, which in a few left the potential's cell as it was.", "In our tests the cohesive energies of 22 transition metals missed by 0.4 eV per atom on average, and a compound carries its elements' errors in proportion.", "The states at the Fermi level are averaged over about 0.1 eV.", "A label such as As1 counts that element's sites, in the structure's order.", "The formation energy is relative to bcc Mo, ferromagnetic bcc Fe and black As (not its usual form).", "Our list of phases has no other structure of this formula, so none was compared.", "The relaxed crystal is itself among the listed phases, one from the Materials Project.", "r²SCAN puts the magnetic metals Cr, Fe and Co too low in energy beside many of their compounds, so one that has been made can seem unstable, most of all where that element is among its competing phases. In our tests, the formation energies of CoSb, Co₂P, Zr₂Co, HfCo₂, FeGe, FeSi and Cr₃Si lay about 0.1 to 0.2 eV per atom above measured ones, but those of Pt's alloys with Cr or Fe (CrPt₃, FePt, FePt₃ and Fe₃Pt) lay about as far below.", "r²SCAN can give a metal moments that are too large, or that the real one lacks, and can choose the wrong order."], "structure": {"cell": {"a": 3.38, "b": 6.21, "c": 5.859}, "sites": [["Mo", "2a", 0, 0.0658, 0], ["Fe", "2b", 0.5, 0.4341, 0.0188], ["As", "2a", 0, 0.3321, 0.317], ["As", "2b", 0.5, 0.1851, 0.6967]], "relaxed_in": "r²SCAN", "before_relaxation": {"source": "a calculated one from the Alexandria database", "space_group": "Pmc2_1", "cell": {"a": 3.346, "b": 6.254, "c": 5.823}, "sites": [["Mo", "2a", 0, 0.0602, 0], ["Fe", "2b", 0.5, 0.4384, 0.0144], ["As", "2a", 0, 0.336, 0.3125], ["As", "2b", 0.5, 0.1954, 0.6945]]}}, "values": {"formation_energy_eV_per_atom": -0.146, "energy_above_hull_meV_per_atom": 70, "cohesive_energy_eV_per_atom": 4.15, "band_gap_eV": 0.0, "states_at_fermi_level_per_eV_per_atom": 0.52, "unenhanced_sommerfeld_coefficient_mJ_per_K2_per_mol_of_atoms": 1.22, "density_g_per_cm3": 8.14, "volume_Å3_per_atom": 15.38, "magnetic_order": "ferromagnetic", "kind_of_order_is_decided_in_this_method": true, "net_moment_μB_per_formula_unit": 2.33, "dimensions_of_bonding": 3, "is_polar": true, "nearest_neighbours_Å": {"Fe–As": 2.44, "Mo–As": 2.49}, "neighbours": {"Mo": "6 As at 2.49 to 2.69 Å, 2 Fe at 2.85 Å and 2 Mo at 3.04 Å [MoAs₆ octahedron, angles 68 to 109°]", "Fe": "6 As at 2.44 to 2.58 Å and 2 Mo at 2.85 Å [FeAs₆ octahedron, angles 70 to 112°]", "As1": "2 Mo at 2.49 and 2.69 Å, 4 Fe (2 at 2.51 and 2 at 2.52 Å) and 2 As at 2.94 Å", "As2": "2 Fe at 2.44 and 2.58 Å, 4 Mo (2 at 2.56 and 2 at 2.57 Å) and 2 As at 2.94 Å"}, "shortest_distances_of_other_pairs_Å": {"Fe–Fe": 3.04}, "lowest_mixture_of_other_formulas": [{"formula": "Mo2As3", "space_group": "C2/m", "share_of_atoms": 0.625, "formation_energy_eV_per_atom": -0.299, "structure_is_from": "the Materials Project"}, {"formula": "FeAs", "space_group": "Pnma", "share_of_atoms": 0.231, "formation_energy_eV_per_atom": -0.105, "structure_is_from": "the Materials Project"}, {"formula": "Fe14As", "space_group": "P-1", "share_of_atoms": 0.144, "formation_energy_eV_per_atom": -0.029, "structure_is_from": "our own calculations"}], "energy_above_that_mixture_meV_per_atom": 70}, "notes_on_the_results": {"notes": ["Through its 6 As, Mo shares faces with 2 Mo, edges with 2 Mo and 4 Fe, and corners with 4 Mo (Mo–As–Mo 125°) and 8 Fe. Through its 6 As, Fe shares faces with 2 Fe, edges with 4 Mo and 2 Fe, and corners with 8 Mo and 4 Fe (Fe–As–Fe 129°)."]}, "run_times": {"relaxation_and_ground_state": ["The learned potential PET-OMat, first guess at the structure, which DFT may not use (8 atoms): 13 s on 4 vCPUs (AMD EPYC).", "r²SCAN single point, 8 runs (8 atoms): from 22 s (72 k-points, spin-polarised) to 54 s (384 k-points, spin-polarised, light settings) on 4 vCPUs (Intel Xeon), summing to 5.5 min.", "r²SCAN single point, 17 runs (spin-polarised): from 7 s (8 atoms, 360 k-points, light settings) to 2.0 min (32 atoms, 192 k-points) on 16 vCPUs, summing to 9.9 min.", "r²SCAN relaxation, 5 runs (spin-polarised): from 25 s (16 atoms, 160 k-points, 6 steps) to 78 s (16 atoms, 180 k-points, 6 steps) on 16 vCPUs, summing to 4.0 min.", "r²SCAN single point with band energies (8 atoms, 768 k-points, bands at 307 k-points, spin-polarised): 40 s on 16 vCPUs (AMD EPYC).", "Together these used 4.3 vCPU-hours."]}}